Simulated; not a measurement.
{"formula": "Y2O3", "space_group": "Ia-3", "property": "the elastic constants, and the bulk, shear and Young's moduli, in a hybrid", "method": {"name": "small strains in a hybrid, starting from the crystal as relaxed in HSEsol", "program": "dft", "run_in": "HSEsol", "as_run": ["The DFT code strained the relaxed crystal in HSEsol. Its stresses are corrected for a coarse k-mesh by runs of r²SCAN."], "in_general": "The crystal is strained slightly along each independent direction, in the hybrid that relaxed it and its own magnetic order. Each cell's atoms are relaxed on a coarse k-mesh, and r²SCAN's change of stress on a fine one corrects for that, except in a magnetic or correlated insulator, or where a strain nearly closes r²SCAN's gap. The moduli are Hill's means at 0 K. The DFT code relaxes the crystal and each strained cell's atoms, and gives the stresses. Our own scripts combine them and fit the constants."}, "notes": ["The DFT code strained the relaxed crystal in HSEsol. Its stresses are corrected for a coarse k-mesh by runs of r²SCAN."], "values": {"bulk_modulus_in_GPa": 157, "shear_modulus_in_GPa": 70, "Young's_modulus_in_GPa": 182}, "structure": {"cell": {"a": 10.511}, "sites": [["Y", "8a", 0, 0, 0], ["Y", "24d", 0.2828, 0, 0.25], ["O", "48e", 0.0985, 0.1405, 0.63]], "relaxed_in": "HSEsol", "starting_structure": "a measured one from the Crystallography Open Database"}, "notes_on_the_results": {"notes": ["Elastic constants in GPa (atoms relaxed under strains of about 1%): C₁₁ = 234, C₁₂ = 119, C₄₄ = 78.8.", "A polycrystal, by Hill's mean: bulk modulus 157 GPa, shear modulus 69.6 GPa, Young's modulus 182 GPa, Poisson's ratio 0.31.", "Held at the hybrid's lattice and not its own, and with its atoms relaxed, r²SCAN gives a bulk modulus of 168 GPa and a shear modulus of 66.1 GPa."]}, "run_times": {"this_calculation": ["r²SCAN relaxation in a fixed cell for the elastic constants, 3 runs (40 atoms, 32 k-points): from 21 s (4 steps) to 56 s (5 steps) on 16 vCPUs (AMD EPYC), summing to 2.1 min.", "HSEsol relaxation in a fixed cell for the elastic constants, 2 runs (40 atoms, 2×2×2 k-mesh, 5 steps): 5.8 to 7.1 min each on 16 vCPUs (AMD EPYC).", "r²SCAN single point for the elastic constants, 2 runs (40 atoms, 2×2×2 k-mesh): 11 s each on 4 vCPUs (AMD EPYC).", "r²SCAN single point for the elastic constants, 2 runs (40 atoms, 32 k-points): 10 to 13 s each on 16 vCPUs.", "Together these used 4.1 vCPU-hours."]}}